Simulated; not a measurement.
{"formula": "Ca3Ir2Zn3", "space_group": "Pnma", "property": "Bader charges", "method": {"name": "r²SCAN, with Bader's analysis of the density", "program": "our DFT code", "known_error": "In our tests on over 100 crystals, our DFT code's and VASP's mean charges of an element differed by 0.01 e in the median, and by about 0.3 e at most, in perchlorates, where our DFT code's match a calculation with all the electrons."}, "notes": ["Sites are numbered by element in the order of the structure's list, and are given only where an element's atoms differ by 0.05 e or more.", "A Bader charge is not an oxidation state: in a salt it's usually smaller, and in an alloy it also counts how the atoms share the space.", "Our own script averages the atoms' charges, and gives any maximum of the density on a bond between two like atoms of a non-metal or metalloid to those atoms.", "Electrons between the atoms, as in an electride, count as an atom's unless the density has a maximum there.", "The values leave out spin–orbit coupling."], "values": {"mean_charges_e": {"Ca": 1.36, "Ir": -1.73, "Zn": -0.21}, "charges_of_unlike_sites_e": {"Zn1": -0.61, "Zn2": -0.01}, "mean_basin_volumes_Å3": {"Ca": 14.7, "Ir": 31.2, "Zn": 21.1}}, "structure": {"cell": {"a": 7.851, "b": 15.211, "c": 5.683}, "sites": [["Ca", "4c", 0.1802, 0.25, 0.126], ["Ca", "8d", 0.0389, 0.1049, 0.6133], ["Ir", "8d", 0.1187, 0.6062, 0.8888], ["Zn", "4c", 0.3411, 0.25, 0.588], ["Zn", "8d", 0.173, 0.0369, 0.1096]], "relaxed_in": "r²SCAN", "starting_structure": "a calculated one from the Alexandria database"}, "ground_state": {"method": "r²SCAN", "program": "our DFT code", "energy_above_hull_meV_per_atom": 31, "magnetic_order": "none"}, "run_times": {"this_property": ["Our DFT code, r²SCAN single point with Bader charges (32 atoms, 140 k-points): 81 s on 16 vCPUs (Intel Xeon)."]}}